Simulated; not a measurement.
{"formula": "Ba7Au4P", "space_group": "Cm", "property": "orbital make-up of the electronic states", "method": {"name": "r²SCAN, with Löwdin's projections of the states", "program": "our DFT code", "known_error": "In our tests on 61 crystals, our DFT code and VASP agreed within 0.05 eV on a centre and 1 point on a share nine times in ten, but another choice of orbitals often changes a share by 10 to 60% of itself, and typically moves a centre by 0.1 eV, or by 0.3 for an early metal's d and 0.7 for a metal's p."}, "notes": ["Our DFT code projects the states on free atoms' orbitals, made orthogonal by Löwdin's method, and our own script averages over energy, so counts and shares are approximate.", "A shell's centre is the mean energy of the middle 80% of its filled states, over all its element's atoms, and its marks are the means around their 10% and 90% points. Its count includes its share of the bonds, so a formally empty shell has one too.", "Energies are from the Fermi level, and states are counted down to −12 eV, or −17 for Ba 5p and P 3p. A shell may have gaps between its marks, so its centre is a mean and needn't be a level. Weight in a distant band can pull a mark far out, and the centre too.", "Densities of states are of both spins, and are converged to about 5%, except beside narrow peaks and in dips. Those at the Fermi level are averaged over about 0.1 eV, so beside a steep edge they take in its tail.", "The rest of the states lies in shells that aren't named, such as most elements' outer s, or in no orbital, as between the atoms. Most metals' empty p shells aren't projected on, so their neighbours' counts and shares take in part of that weight.", "The empty d shell of Ba is projected on for the shares, and not for the counts.", "The d shell of Ba is wide enough to take in part of the neighbours' states, so its weight at the Fermi level can be too high.", "These states are calculated without spin–orbit coupling, which would split Au 5d and Ba 5p."], "values": {"filled_shells": {"Ba 5p": {"electrons_per_atom": 6.0, "centre_eV": -14.38, "lower_mark_eV": -14.6, "upper_mark_eV": -14.1}, "Au 5d": {"electrons_per_atom": 9.9, "centre_eV": -4.69, "lower_mark_eV": -4.9, "upper_mark_eV": -4.5}, "P 3p": {"electrons_per_atom": 5.0, "centre_eV": -1.89, "lower_mark_eV": -2.4, "upper_mark_eV": -1.3}}, "states_at_the_fermi_level_per_eV_per_atom": 0.74, "mean_states_per_eV_per_atom_in_ranges_from_the_fermi_level": {"−1.5 to 0 eV": 0.39, "−0.3 to 0 eV": 0.6, "0 to 0.3 eV": 0.76, "0 to 1.5 eV": 1.17}, "shares_at_the_fermi_level_percent": {"Ba 5d": 61, "P 3p": 3, "Au 5d": 1, "the rest": 35}, "states_at_the_fermi_level_per_eV_per_atom_of_its_element": {"Ba 5d": 0.77, "Au 5d": 0.023, "P 3p": 0.3}}, "structure": {"cell": {"a": 15.53, "b": 4.587, "c": 14.08, "beta": 105.65}, "sites": [["Ba", "2a", 0, 0, 0], ["Ba", "2a", 0.0742, 0, 0.5616], ["Ba", "2a", 0.2951, 0, 0.4132], ["Ba", "2a", 0.3814, 0, 0.724], ["Ba", "2a", 0.5507, 0, 0.2813], ["Ba", "2a", 0.6907, 0, 0.8182], ["Ba", "2a", 0.7682, 0, 0.1313], ["Au", "2a", 0.037, 0, 0.7793], ["Au", "2a", 0.3361, 0, 0.9543], ["Au", "2a", 0.7317, 0, 0.5803], ["Au", "2a", 0.9209, 0, 0.348], ["P", "2a", 0.1535, 0, 0.1999]], "relaxed_in": "r²SCAN", "starting_structure": "a calculated one from the Alexandria database"}, "ground_state": {"method": "r²SCAN", "program": "our DFT code", "energy_above_hull_meV_per_atom": 44, "magnetic_order": "none"}, "notes_on_the_results": {"notes": ["Within 1.5 eV of the Fermi level the density of states, per eV and atom and averaged over about 0.1 eV, is highest (1.37) at +1.25 eV. Within 1.5 eV of the Fermi level it is lowest (0.036) at −1.35 eV."]}, "run_times": {"this_property": ["Our DFT code, r²SCAN single point with density of states, 2 runs (12 atoms, 192 k-points, 1,125-point k-mesh for the density of states): 3.0 to 3.4 min each on 16 vCPUs (AMD EPYC).", "Of these, the runs added for the analysis of the shells (methods run: r²SCAN) used 48 vCPU-minutes.", "Of these, the runs added for the analysis of the Fermi level (methods run: r²SCAN) used 54 vCPU-minutes.", "A calculation may also rest on runs that weren't added for it."]}}